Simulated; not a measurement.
{"formula": "Er3Cu3Sb4", "space_group": "I-43d", "property": "lattice thermal conductivity", "of": {"temperature_K": 600}, "method": {"name": "the phonons' Boltzmann equation with three-phonon, four-phonon and isotope scattering, and wave-like tunnelling between branches, on forces from r²SCAN", "program": "Our DFT code, phono3py 4.13 and FourPhonon 1.3, with our own scripts for the force constants", "known_error": "In our test of r²SCAN near 300 K on 44 crystals that are bonded in three dimensions, it lay typically 13% above single crystals' measured values and 50% above polycrystals', and one in ten was off by a factor of 2."}, "notes": ["The crystal is taken as perfectly ordered, and any mixing of its elements on one kind of site, as in a solid solution, would usually lower the conductivity, and greatly if their masses differ widely.", "The conductivity is a mean over directions, for the perfect lattice as it is at 0 K, whether or not that survives to this temperature.", "The force constants were fitted to the forces in 50 randomly displaced supercells, with Born charges found by perturbation theory in our DFT code with r²SCAN.", "The strongest bonds set the cubic forces' share, which says little of a loosely held atom.", "The carriers' medians are weighted by the heat that each mode carries, and that of the free path needn't be the product of the other two. These medians follow whichever modes still carry the heat, so more scattering can raise them.", "Branches are counted from the lowest at each wavevector.", "The phonons' mesh has 343 wavevectors, and a listed mode's share of the heat is that of all its equivalent wavevectors together. The modes nearest Γ also stand for the longer waves that the mesh misses, so their shares, and those of the lowest frequencies, depend on the mesh.", "Tunnelling between branches is in the conductivity, and is left out of the shares of the heat and of the medians.", "The 4f levels of Er, which scatter phonons and hold heat in a real crystal, are left out.", "Wavevectors q are in the reciprocal axes of the conventional cell.", "Our tests of these vibrations against measurement had no crystal with a partly filled 4f shell in the core.", "The values leave out spin–orbit coupling.", "The remaining notes are on the crystal's structure and ground state.", "Er is calculated as trivalent, with its 4f electrons held in the core, so their moment and levels are left out. Its PAW file is pslibrary's, regenerated with an added f projector that was set by agreement with VASP.", "With spin–orbit coupling a gap in r²SCAN is usually too narrow, so it needn't be nearer the real one than the gap without.", "The ground state's values with spin–orbit coupling are our DFT code's without it, plus the changes that VASP finds in r²SCAN, since our DFT code can't add it with our PAW files that hold 4f electrons in the core."], "caution": "The crystal's structure or ground state is in some doubt; see the notes after the results.", "values": {"conductivity_W_per_m_K": 1.0, "isotopically_pure_conductivity_W_per_m_K": 1.0, "conductivity_in_100_nm_grains_W_per_m_K": 0.83, "frequency_below_which_heat_is_carried_in_100_nm_grains_cm-1": {"50%": 41, "90%": 115}, "percent_of_heat_by_the_lowest_three_branches_in_100_nm_grains": 69, "lattice_thermal_diffusivity_mm2_per_s": 0.53, "isochoric_heat_capacity_MJ_per_m3_K": 1.92, "heat_carriers": {"median_free_path_nm": 16, "median_speed_km_per_s": 2.2, "median_lifetime_ps": 7.7, "percent_of_heat_capacity_that_carries_half_the_heat": 0.5}, "frequency_below_which_heat_is_carried_cm-1": {"50%": 31, "90%": 107}, "percent_of_heat_by_frequency_cm-1": {"0 to 20": 22, "20 to 40": 33, "40 to 60": 22, "60 to 80": 5, "80 to 100": 6, "100 to 120": 4, "120 to 140": 5, "over 140": 2}, "percent_of_heat_by_branch": {"1": 25, "2": 25, "3": 25, "4": 2, "5": 0, "6": 0, "7 to 60": 22}, "modes_that_carry_the_most_heat": [{"branch": 3, "at": "q = (1/7, 1/7, 0)", "equivalent_wavevectors": 12, "frequency_cm-1": 29, "speed_km_per_s": 4.0, "lifetime_ps": 13, "percent_of_heat": 14.8}, {"branch": 1, "at": "q = (1/7, 1/7, 0)", "equivalent_wavevectors": 12, "frequency_cm-1": 17, "speed_km_per_s": 2.4, "lifetime_ps": 29, "percent_of_heat": 11.8}, {"branch": 2, "at": "q = (1/7, 1/7, 0)", "equivalent_wavevectors": 12, "frequency_cm-1": 17, "speed_km_per_s": 2.4, "lifetime_ps": 26, "percent_of_heat": 10.6}, {"branch": 3, "at": "q = (2/7, 1/7, 1/7)", "equivalent_wavevectors": 24, "frequency_cm-1": 49, "speed_km_per_s": 3.5, "lifetime_ps": 4.0, "percent_of_heat": 5.2}, {"branch": 2, "at": "q = (2/7, 1/7, 1/7)", "equivalent_wavevectors": 24, "frequency_cm-1": 29, "speed_km_per_s": 2.1, "lifetime_ps": 9.2, "percent_of_heat": 4.6}, {"branch": 3, "at": "q = (2/7, 0, 0)", "equivalent_wavevectors": 6, "frequency_cm-1": 41, "speed_km_per_s": 3.8, "lifetime_ps": 8.6, "percent_of_heat": 3.7}, {"branch": 1, "at": "q = (2/7, 1/7, 1/7)", "equivalent_wavevectors": 24, "frequency_cm-1": 29, "speed_km_per_s": 2.1, "lifetime_ps": 7.7, "percent_of_heat": 3.6}, {"branch": 2, "at": "q = (3/7, 2/7, 1/7)", "equivalent_wavevectors": 48, "frequency_cm-1": 42, "speed_km_per_s": 1.7, "lifetime_ps": 4.3, "percent_of_heat": 2.4}], "heat_capacity_weighted_anharmonic_linewidth_percent_of_frequency": 3.1, "cubic_forces_at_classical_thermal_displacements_percent_of_harmonic": 25, "four_phonon_percent_of_heat_carrying_phonons_scattering": 9, "tunnelling_percent_of_conductivity": 19}, "structure": {"cell": {"a": 9.489}, "sites": [["Er", "12a", 0.375, 0, 0.25], ["Cu", "12b", 0.875, 0, 0.25], ["Sb", "16c", 0.0788, 0.0788, 0.0788]], "relaxed_in": "r²SCAN", "starting_structure": "a calculated one from the Materials Project"}, "ground_state": {"method": "r²SCAN", "program": "our DFT code", "energy_above_hull_meV_per_atom": 0, "magnetic_order_without_4f_moments": "none"}, "notes_on_the_results": {"notes": ["The conductivity would be 9% higher without four-phonon scattering, and unchanged in the relaxation-time approximation.", "Our own correction for the longest sound waves, which phono3py's mesh samples poorly, gives 16% of the conductivity.", "The grains' walls are taken to scatter every phonon. The conductivity in grains includes 0.19 W/(m K) of tunnelling, which was calculated again with the walls' scattering added to the modes' widths.", "Tunnelling isn't calculated again for the mean values without four-phonon scattering and with one isotope of each element, but is held at 0.19 W/(m K).", "By the fitted force constants, the lowest optical mode at Γ is 62 cm⁻¹, with 83% of its kinetic energy on Er and 13% on Sb; and the lowest mode of the waves that double the cell, at N, is 50 cm⁻¹, moving the atoms mostly across the wavevector, with 61% of its kinetic energy on Er, 26% on Sb and 14% on Cu. A mode can be low because its atoms are heavy, so these shares needn't show which atom is held most loosely.", "A separate calculation of its harmonic spectrum, by frozen waves, found no imaginary mode at its own wavevectors.", "The remaining notes are on the crystal's structure and ground state.", "The ground state's band edges weren't searched for again with spin–orbit coupling, so its gap with that may be too wide.", "Without spin–orbit coupling, a narrow gap in r²SCAN of a compound of Sb, Te, Hg or Tl can be too wide as well as too narrow."]}, "run_times": {"this_property": ["Drawing of randomly displaced supercells: 1 s on 4 vCPUs (AMD EPYC).", "Our DFT code, r²SCAN single point, 54 runs: from 33 s (80 atoms, 2×2×2 k-mesh) to 4.8 min (100 atoms, 36 k-points) on 16 vCPUs, summing to 80 min.", "Our DFT code, r²SCAN DFPT permittivity and Born charges with their ground state (20 atoms, 5×5×5 k-mesh, 10×10×10 k-mesh for the field's response in a reduced basis): 8.6 min on 16 vCPUs (AMD EPYC).", "phono3py and FourPhonon, phonon Boltzmann transport with three-phonon scattering and randomly sampled four-phonon processes, after a fit of force constants to given forces (20 atoms, 343 three-phonon q-points): 93 s on 16 vCPUs (Intel Xeon).", "Together these used 24 vCPU-hours."]}}